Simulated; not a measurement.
{"formula": "Cs2LaPu3O12", "space_group": "C2/m", "property": "orbital make-up of the electronic states", "method": {"name": "r²SCAN+U (U = 1 eV on Pu), with Löwdin's projections of the states", "program": "dft", "known_error": "We haven't tested it with a U on an f shell, and without a U another choice of orbitals often changes a share by 10 to 60% of itself, and typically moves a centre by 0.1 eV, or by 0.3 for an early metal's d and 0.7 for a metal's p."}, "notes": ["The DFT code projects the states on free atoms' orbitals, made orthogonal by Löwdin's method, and our own script averages over energy, so counts and shares are approximate.", "A shell's centre is the mean energy of the middle 80% of its filled states, over all its element's atoms, and its marks are the means around their 10% and 90% points. Its count includes its share of the bonds, so a formally empty shell has one too.", "What a shell has below the lowest energy that is counted, as in the 2s bands of N, O and F, is left out, so its count can be short.", "Energies are from the valence-band top, and states are counted down to −12 eV, or −17 for Cs 5p. A shell may have gaps between its marks, so its centre is a mean and needn't be a level. Weight in a distant band can pull a mark far out, and the centre too.", "The U lowers the filled states of the shell that it acts on and raises the empty ones, so these figures depend on its size.", "In reality the 5f states of Pu are much changed by spin–orbit coupling and by correlation, which are left out, so their figures are only a rough guide.", "The shares of the highest filled and the lowest empty state are means over any states that are degenerate with them. Those within 0.3 eV can differ, since a flatter band nearby can outweigh that state.", "The rest of the states lies in shells that aren't named, such as most elements' outer s, or in no orbital, as between the atoms. Most metals' empty p shells aren't projected on, so their neighbours' counts and shares take in part of that weight.", "The empty d shell of Cs isn't projected on, so the other atoms' shares take in part of that weight.", "The d shells of La and Pu are wide enough to take in part of the neighbours' states, so their weight in the filled states can be too high.", "The f shell of La is empty in the free atom, so its count is mixed in from other states, and its weight in the filled states depends much on the projection.", "These states are calculated without spin–orbit coupling, which would split Cs 5p.", "The remaining notes are on the crystal's structure and ground state.", "With spin–orbit coupling a gap in r²SCAN+U is usually too narrow, so it needn't be nearer the real one than the gap without.", "r²SCAN+U can choose the wrong magnetic order, or give one to a crystal that really has none.", "With a U, an order of the f orbitals can distort a crystal far more than it really does."], "caution": "The crystal's structure or ground state is in some doubt; see the notes after the results.", "values": {"filled_shells": {"Cs 5p": {"electrons_per_atom": 5.9, "centre_eV": -6.82, "lower_mark_eV": -7.0, "upper_mark_eV": -6.3}, "La 5d": {"electrons_per_atom": 1.0, "centre_eV": -2.97, "lower_mark_eV": -4.4, "upper_mark_eV": -1.1}, "La 4f": {"electrons_per_atom": 0.2, "centre_eV": -1.78, "lower_mark_eV": -3.4, "upper_mark_eV": -0.5}, "Pu 6d": {"electrons_per_atom": 1.6, "centre_eV": -3.49, "lower_mark_eV": -4.6, "upper_mark_eV": -2.3}, "Pu 5f": {"electrons_per_atom": 4.7, "centre_eV": -1.97, "lower_mark_eV": -3.3, "upper_mark_eV": -0.5}, "O 2p": {"electrons_per_atom": 4.5, "centre_eV": -2.44, "lower_mark_eV": -4.0, "upper_mark_eV": -0.7}}, "shares_within_0.3_eV_of_the_valence_band_top_percent": {"O 2p": 50, "Pu 5f": 44, "Pu 6d": 1, "La 5d": 1, "the rest": 4}, "shares_within_0.3_eV_of_the_conduction_band_bottom_percent": {"Pu 5f": 86, "O 2p": 11, "Pu 6d": 1, "the rest": 2}, "shares_of_the_highest_filled_state_percent": {"Pu 5f": 53, "O 2p": 41, "La 5d": 1, "La 4f": 1, "the rest": 4}, "shares_of_the_lowest_empty_state_percent": {"Pu 5f": 91, "O 2p": 7, "the rest": 2}}, "structure": {"cell": {"a": 12.48, "b": 7.875, "c": 8.006, "beta": 123.41}, "sites": [["Cs", "4i", 0.3741, 0, 0.6138], ["La", "2a", 0, 0, 0], ["Pu", "2c", 0, 0, 0.5], ["Pu", "4e", 0.25, 0.25, 0], ["O", "4i", 0.0758, 0, 0.3409], ["O", "4i", 0.2221, 0, 0.0863], ["O", "8j", 0.103, 0.2955, 0.9886], ["O", "8j", 0.127, 0.1816, 0.6766]], "relaxed_in": "r²SCAN+U (U = 1 eV on Pu)", "starting_structure": "a calculated one from the Alexandria database"}, "ground_state": {"method": "r²SCAN+U", "program": "dft", "energy_above_hull_meV_per_atom": 24, "magnetic_order": "antiferromagnetic"}, "notes_on_the_results": {"notes": ["The highest energy at which Cs 5p holds most of the states is −6.67 eV, and the next band begins 2.00 eV above that.", "The remaining notes are on the crystal's structure and ground state.", "The crystal's relaxation began in space group R-3m with 18 atoms in the primitive cell, and didn't keep that symmetry.", "The ground state's moments on plutonium are the spins alone, without the orbital moments that spin–orbit coupling brings. The real moments on plutonium, and their order, may be quite different, or they may vanish.", "The electrons with a U may settle in several states, and this is the lowest that a search found in this cell.", "The ground state's band edges weren't searched for again with spin–orbit coupling, so its gap with that may be too wide."]}, "run_times": {"this_property": ["r²SCAN+U single point with density of states (36 atoms, 48 k-points, 405-point k-mesh for the density of states, spin-polarised): 3.8 min on 16 vCPUs (Intel Xeon)."]}}